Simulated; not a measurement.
{"formula": "Ca3Rh4Ga4", "space_group": "I-43m", "property": "Bader charges", "method": {"name": "r²SCAN, with Bader's analysis of the density", "program": "our DFT code", "known_error": "In our tests on over 100 crystals, our DFT code's and VASP's mean charges of an element differed by 0.01 e in the median, and by about 0.3 e at most, in perchlorates, where our DFT code's match a calculation with all the electrons."}, "notes": ["A Bader charge is not an oxidation state: in a salt it's usually smaller, and in an alloy it also counts how the atoms share the space.", "Our own script averages the atoms' charges, and gives any maximum of the density on a bond between two like atoms of a non-metal or metalloid to those atoms.", "Electrons between the atoms, as in an electride, count as an atom's unless the density has a maximum there."], "values": {"mean_charges_e": {"Ca": 1.41, "Rh": -1.0, "Ga": -0.06}, "mean_basin_volumes_Å3": {"Ca": 14.8, "Rh": 23.0, "Ga": 20.6}}, "structure": {"cell": {"a": 7.592}, "sites": [["Ca", "6b", 0, 0.5, 0.5], ["Rh", "8c", 0.131, 0.131, 0.131], ["Ga", "8c", 0.3116, 0.3116, 0.3116]], "relaxed_in": "r²SCAN", "starting_structure": "a calculated one, made by putting other elements into a structure from the Materials Project or the Crystallography Open Database and relaxing it with the learned potential PET-OMat"}, "ground_state": {"method": "r²SCAN", "program": "our DFT code", "energy_above_hull_meV_per_atom": 31, "magnetic_order": "none"}, "run_times": {"this_property": ["Our DFT code, r²SCAN single point with Bader charges (11 atoms, 8×8×8 k-mesh): 33 s on 4 vCPUs (AMD EPYC)."]}}